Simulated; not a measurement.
{"formula": "U2PtC2", "space_group": "I4/mmm", "property": "electric field gradients and quadrupole couplings", "method": {"name": "r²SCAN", "program": "dft", "known_error": "These runs use the DFT code's usual PAW data, as the ground state did."}, "notes": ["The gradients are for atoms at rest. Vzz is the tensor's principal value of largest size.", "Spin–orbit coupling is left out, which can move the gradients at and beside U and Pt. In our tests it moved some heavy elements' by next to nothing, and Bi's in Bi₂Se₃ by over half.", "We haven't compared a gradient at Pt with measurement, so the known error doesn't cover it.", "The gradients are those of the magnetic state, whose order, uneven filling of the orbitals or slight distortion can give a site a gradient or an asymmetry that the structure's symmetry forbids. Where it makes a site's atoms differ, the largest is given.", "The remaining notes are on the crystal's structure and ground state.", "A partly filled 5f shell has several states in r²SCAN, and a calculation can end in one that is up to 0.1 eV per atom above the lowest, with another gap and another ranking of the magnetic orders. In our tests, r²SCAN's volumes for metals with moments on uranium ran from 4% too small to 7% too large. In our tests against measurement, r²SCAN bound uranium's carbides too weakly, by 0.05 to 0.3 eV per atom, and most where they have least carbon.", "DFT can miss strong correlation in the 5f bands of uranium, so the real states at the Fermi level may be quite different.", "r²SCAN can give a metal moments that are too large, or that the real one lacks, and can choose the wrong order."], "caution": "Some of these results are doubtful; see the notes after them.", "structure": {"cell": {"a": 3.55, "c": 12.592}, "sites": [["U", "4e", 0, 0, 0.3508], ["Pt", "2a", 0, 0, 0], ["C", "4e", 0, 0, 0.1674]], "relaxed_in": "r²SCAN", "starting_structure": "a calculated one from the Materials Project"}, "values": {"sites": {"U": {"Vzz_1e21_V_per_m2": null}, "Pt": {"Vzz_1e21_V_per_m2": -45.0, "asymmetry": 0.0, "Vzz_axis": "along c (towards a neighbouring C)"}, "C": {"Vzz_1e21_V_per_m2": 0.59, "asymmetry": 0.0}}}, "ground_state": {"method": "r²SCAN", "program": "dft", "energy_above_hull_meV_per_atom": 0, "magnetic_order": "ferromagnetic"}, "notes_on_the_results": {"notes": ["In 10²¹ V/m², Vzz comes out as +26.9 (asymmetry 0.00) at U. That isn't given as a value, since the f shell may be partly filled, and this calculation can't be relied on for which of its orbitals are filled.", "By Löwdin's projections in the DFT code, Pt's d orbitals hold 8.68 electrons, and dxy + dx²−y² − (dxz + dyz)/2 − dz² is +0.33, with z along the axis of Vzz. These counts move charge from anions to cations, so they compare only between sites with like neighbours, and to about 0.03 electron. A positive imbalance makes Vzz more positive, but uneven p orbitals, which aren't counted, often outweigh it.", "The gradient at Pt is what is left of large parts that cancel.", "At C, a coarser mesh of k-points may change the gradient by up to a quarter, or by 0.04 × 10²¹ V/m² where it is small.", "The remaining notes are on the crystal's structure and ground state.", "The ground state's moments on uranium are the spins alone, without the orbital moments that spin–orbit coupling brings. The real moments on uranium, and their order, may be quite different, and in many such metals they vanish.", "Spin–orbit coupling takes the ground state's density of states at the Fermi level from 0.63 to 0.87 per eV per atom. So large a change may come from a sharp peak, and is then unreliable."]}, "run_times": {"this_property": ["r²SCAN single point with electric field gradients (5 atoms, 6,561 k-points, spin-polarised): 3.1 min on 4 vCPUs (Intel Xeon).", "r²SCAN single point with electric field gradients on a coarser k-mesh as a check (5 atoms, 2,352 k-points, spin-polarised): 1.9 min on 4 vCPUs (Intel Xeon).", "r²SCAN single point (5 atoms, 1,152 k-points, spin-polarised): 45 s on 4 vCPUs (AMD EPYC).", "Together these used 23 vCPU-minutes."]}}